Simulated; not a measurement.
{"formula": "SbH2Cl6", "space_group": "C2/c", "property": "refractive index and optical absorption", "method": {"name": "r²SCAN+rVV10 by independent particles, moved to HSE06's gap, without excitons, local fields, phonons or spin–orbit coupling", "program": "dft", "known_error": "We have no test on magnets, and in our tests on 54 other crystals with direct gaps over 1.2 eV, it missed the refractive index measured below the gap by 3% on average."}, "notes": ["The onsets share the error of HSE06's gap. We have no test on such magnets, and in our tests on 44 magnetic insulators of 3d metals HSE06 missed the measured gap by 0.7 eV on average.", "The remaining notes are on the crystal's structure and ground state.", "r²SCAN+rVV10 can choose the wrong magnetic order, or give one to a crystal that really has none."], "caution": "Some of these results are doubtful; see the notes after them.", "structure": {"cell": {"a": 12.44, "b": 11.225, "c": 6.206, "beta": 100.53}, "sites": [["Sb", "4e", 0, 0.1128, 0.25], ["H", "8f", 0.1222, 0.4763, 0.7993], ["Cl", "8f", 0.1201, 0.0799, 0.6211], ["Cl", "8f", 0.1212, 0.2499, 0.1368], ["Cl", "8f", 0.1296, 0.4139, 0.6267]], "relaxed_in": "r²SCAN+rVV10", "starting_structure": "a calculated one from the Alexandria database"}, "values": {"refractive_index_at_long_wavelengths": 2.02, "electronic_permittivity": 4.07, "refractive_index_at_589_nm": 2.04, "refractive_index_at_589_nm_by_polarisation": {"perpendicular to the bc plane": 1.95, "along b": 2.05, "along c": 2.12}, "birefringence_at_long_wavelengths": 0.115, "birefringence_at_589_nm": 0.166, "abbe_number": null, "onset_of_direct_absorption_at_1_per_μm_eV": 0.92, "onset_above_band_gap_eV": 0.03, "onset_of_direct_absorption_at_10_per_μm_eV": 1.14, "direct_absorption_at_589_nm_per_μm": 0, "efficiency_of_an_ideal_solar_cell_0.5_μm_thick_by_direct_absorption_percent": 15.0}, "ground_state": {"method": "r²SCAN+rVV10", "program": "dft", "energy_above_hull_meV_per_atom": 63, "magnetic_order": "antiferromagnetic"}, "notes_on_the_results": {"notes": ["Every transition is moved up by 0.55 eV, which makes the least direct gap 0.92 eV, as in HSE06. The band gap in HSE06 is 0.90 eV, and without phonons nothing is absorbed between the two.", "The transition across r²SCAN+rVV10's least direct gap is weak: its Kane energy 2|p|²/m is 0.03 eV, as a mean over polarisations. No transition at that point up to 3.0 eV higher has a mean Kane energy of 1 eV.", "Some polarisation reaches 1 per μm at 0.92 eV, and at 1.14 eV all of them do, a spread of 0.22 eV. The first polarisation lies nearly perpendicular to the bc plane and the last at 6° from c, 86° apart.", "Up to 8 eV, the mean ε₂, smoothed by 0.1 eV, has 5 peaks, of which the lowest in energy and the most prominent are 2.0 at 1.1 eV, 3.1 at 4.9 eV, 3.0 at 5.6 eV and 5.3 at 7.8 eV.", "The mean index rises by 0.1512 from 656 to 486 nm, for an Abbe number of 6.9, which doesn't count, since the crystal absorbs at or near those wavelengths.", "Sunlight (AM1.5G) offers 52.1 mA/cm² above the band gap of 0.90 eV, of which a film 500 nm thick on a mirror, with no reflection at its front, absorbs 27.6. With only the radiative loss of a perfect absorber with that gap, a film's efficiency would be 15.0%. That is as uncertain as the absorption near the edge.", "The shift exceeds the gap that it corrects, so the strength of the absorption near the edge is uncertain. Where that absorption is strong, the index is uncertain too, even at long wavelengths. In a magnet one shift for all transitions is crude, and those within an ion's own shell, which colour many such crystals, are missing. Local fields would lower the index and the absorption most for light polarised perpendicular to its chains. If p, d or f levels of Sb form a band edge, spin–orbit coupling mixes them, which can brighten a weak or forbidden transition, though not one that parity forbids, and can shrink the spread between polarisations.", "The remaining notes are on the crystal's structure and ground state.", "In r²SCAN+rVV10, a gap as narrow as this crystal's is often half the real one, or less.", "By the formula's charges, its Sb has a partly filled s shell, so in the real crystal those ions may split into two valences, and have no moments. In our tests the lowest forms of BaBiO₃, SrBiO₃ and BiO₂ had two Bi sites and no moments."]}, "run_times": {"this_property": ["HSE06 single point with band energies (36 atoms, 8 k-points, bands at 4 k-points, spin-polarised): 92 s on 32 vCPUs (Intel Xeon).", "r²SCAN+rVV10 single point with independent-particle optics (36 atoms, 48 k-points, 12-point k-mesh for the optics, 274 bands, k·p interpolation between the k-points, spin-polarised): 2.4 min on 16 vCPUs (Intel Xeon).", "r²SCAN+rVV10 single point with independent-particle optics (36 atoms, 48 k-points, 1 k-point for the optics, 45 empty bands, spin-polarised): 85 s on 16 vCPUs (Intel Xeon).", "Together these used 1.8 vCPU-hours."]}}